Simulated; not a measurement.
{"formula": "Y4SnC2Bi", "space_group": "P-6m2", "property": "Mössbauer parameters", "of": {"nucleus": "119Sn"}, "method": {"name": "r²SCAN", "program": "dft", "known_error": "In our tests its isomer shifts missed 27 measured ones by 0.12 mm/s on average, and its splittings were typically a quarter off, and too large for tin(II)."}, "notes": ["The parameters are for atoms at rest. Velocities are for the γ ray of 23.87 keV. The splitting has the sign of eQVzz, for the excited level's tabulated quadrupole moment Q of −132 mb (Stone, IAEA, INDC(NDS)-0833, 2021).", "The isomer shift is against CaSnO₃ or SnO₂, from the density at the nucleus by a straight line that is fitted to the measured shifts of 27 sites. How well it ranks similar crystals hasn't been tested.", "Spin–orbit coupling is left out, which can move the gradients at and beside Sn and Bi. In our tests it moved some heavy elements' by next to nothing, and Bi's in Bi₂Se₃ by over half."], "values": {"sites": {"Sn": {"isomer_shift_mm_per_s": 2.26, "quadrupole_splitting_mm_per_s": 3.24, "Vzz_1e21_V_per_m2": -39.1, "asymmetry": 0, "Vzz_axis": "along c"}}}, "structure": {"cell": {"a": 3.668, "c": 15.548}, "sites": [["Y", "2g", 0, 0, 0.335], ["Y", "2h", "1/3", "2/3", 0.1641], ["Sn", "1a", 0, 0, 0], ["C", "2i", "2/3", "1/3", 0.2517], ["Bi", "1d", "1/3", "2/3", 0.5]], "relaxed_in": "r²SCAN", "starting_structure": "a calculated one from the Open Quantum Materials Database"}, "ground_state": {"method": "r²SCAN", "program": "dft", "energy_above_hull_meV_per_atom": 95, "magnetic_order": "none"}, "notes_on_the_results": {"notes": ["By Löwdin's projections, Sn's valence shell holds 1.53 s and 2.89 p electrons, of which the p orbital along the axis of Vzz holds 1.30 electrons, and the two across it 0.80 each on average. These counts move charge from anions to cations, so they compare only between sites with like neighbours, and to about 0.03 electron. In our tests such counts followed large changes of a gradient, but not always those of about 10%. In a few test crystals an s electron was worth about +3.6 mm/s of shift, and a p electron −0.4."]}, "run_times": {"this_property": ["r²SCAN single point with electric field gradients (8 atoms, 2,904 k-points): 12 s on 16 vCPUs (AMD EPYC).", "r²SCAN single point with electric field gradients (8 atoms, 1,156 k-points): 47 s on 4 vCPUs (Intel Xeon).", "r²SCAN single point (8 atoms, 784 k-points): 46 s on 4 vCPUs (Intel Xeon).", "Together these used 9.4 vCPU-minutes."]}}